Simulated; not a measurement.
{"formula": "Fr2ZrW3O12", "space_group": "C2", "property": "point defect", "of": {"defect": "W on Zr's site"}, "method": {"name": "r²SCAN supercell at one k-point, searched from several starting structures in PBEsol, relaxed in VASP, given its energies by single points in our DFT code, corrected for its size, and set against HSE06's band edges", "program": "VASP 6.6.1 for the supercells' structures, with our DFT code for their energies, our DFT code for the band edges and the permittivity, and pydefect 0.10.1 for the correction", "known_error": "This sort of defect wasn't checked systematically, but donors' levels deeper than 0.1 eV were 0.4 eV from measured ones on average, and anion vacancies' 0.6 eV; formation energies were 0.5 eV off for Schottky and Frenkel pairs, nearly all in halides, and a like calculation of neutral oxygen vacancies was 0.8 eV off. All those tests but the oxygen vacancies' had VASP's energies for the supercells, and not our DFT code's. The cells weren't relaxed again in our DFT code, which would usually change the energies only slightly."}, "notes": ["Charges from +2 to 0 were calculated, in a supercell of 72 atoms whose images lie 10.5 Å apart. There, at one mean-value k-point, away from Γ, VASP relaxed nine defect structures with PBEsol, and then, with r²SCAN, the best at each charge that the defect held. A relaxation stops, often at its first step in the second functional, once it is predicted to gain under 4 meV more in the first or 8 meV in the second, and that gain is counted. One that runs out of steps may have up to 50 meV left. The size correction (after Kumagai and Oba) uses a static permittivity of 19 to 26 by axis.", "Where W has a partly filled d or f shell, its levels are less sure, since r²SCAN misplaces such a shell.", "Each charge's spin was chosen at a k-point that splits degenerate levels, and in PBEsol unless another came close there, so a higher one may be the true one. Only the nearest neighbours are listed, so longer bonds may be left out. In such a compound of W, HSE06's gap may be too wide as well as too narrow, and the levels' depths err with it. The edges' error also passes into the formation energies of charged states, and of those with a shallow or localised carrier.", "The remaining notes are on the crystal's structure and ground state.", "Nearly all the compounds of Fr from which the hull is built are copies of like elements' compounds, so a missing competing phase is likelier than usual.", "In a wide-gap oxide of Ti, V, Nb, Ta, Mo or W, the gap in r²SCAN is typically 0 to 15% below the measured edge of absorption, by our tests."], "caution": "Some of these results are doubtful; see the notes after them.", "values": {"host_band_gap_eV": 4.39, "stable_charges": [2, 1, 0], "further_charges_may_be_stable": true, "transition_levels": [{"charges": "+2/+1", "above_valence_band_eV": null, "below_conduction_band_eV": null}, {"charges": "+1/0", "above_valence_band_eV": null, "below_conduction_band_eV": null}], "formation_energy_with_fermi_level_at_valence_band_top_eV": {"+2": -7.56, "+1": null, "0": null}, "formation_energy_with_fermi_level_in_mid_gap_eV": -3.17, "growth_for_these_energies": {"favours_the_defect": "most", "chemical_potentials_from_elements_at_0_K_eV": {"W": 0.0, "Zr": -4.86}, "in_equilibrium_with": ["elemental W", "solid Fr₂WO₄ (structure by analogy)", "solid FrW₃O₉ (structure by analogy)"]}, "opposite_growth": {"chemical_potentials_from_elements_at_0_K_eV": {"W": -6.55, "Zr": -9.03}, "in_equilibrium_with": ["O₂ gas at 1000 K and 1 bar", "solid ZrO₂ from the Materials Project", "solid Fr₂WO₄ (structure by analogy)"], "adds_to_formation_energy_eV": 2.39}, "unpaired_electrons": {"+2": 0, "+1": 1}}, "structure": {"cell": {"a": 12.809, "b": 7.478, "c": 7.409, "beta": 124.93}, "sites": [["Fr", "4c", 0.1274, 0, 0.3775], ["Zr", "2a", 0, 0.5262, 0], ["W", "2b", 0, 0.4798, 0.5], ["W", "4c", 0.247, 0.735, 0.9796], ["O", "4c", 0.0617, 0.5257, 0.3288], ["O", "4c", 0.1214, 0.3238, 0.689], ["O", "4c", 0.1275, 0.6922, 0.6924], ["O", "4c", 0.1316, 0.3288, 0.0577], ["O", "4c", 0.1354, 0.718, 0.0659], ["O", "4c", 0.1901, 0.0125, 0.9399]], "relaxed_in": "r²SCAN", "starting_structure": "a guess, made by putting other elements into another crystal's structure, with its cell estimated from like compounds, by learned potentials and a fit to DFT's volumes"}, "ground_state": {"method": "r²SCAN", "program": "our DFT code", "energy_above_hull_meV_per_atom": 0, "magnetic_order": "none"}, "notes_on_the_results": {"notes": ["Aligned by the mean electrostatic potential, HSE06's valence-band top lies 0.71 eV below r²SCAN's, and its conduction-band bottom 0.38 eV above r²SCAN's, whose gap is 3.29 eV with the supercell's settings. These values leave out spin–orbit coupling, which narrows the ground state's gap by 0.05 eV. Unless it is said below, a deep level stays put while those edges move, so its depth changes by that edge's shift.", "The formation energies and levels are from single points in our DFT code with r²SCAN, at the same k-point, on the structures that VASP relaxed: the perfect cell's and the defect's at a charge of +2, and also as the trapped electron distorts it. The elements' energies are our DFT code's too, as the chemical potentials are. The structures, the spins, the orbitals that decide which states count, the band masses and the relaxation that follows a capture are VASP's. So are r²SCAN's own gap and band edges above, and the energy by which the perfect crystal traps a carrier, which therefore compares only roughly with the energies here.", "It isn't known whether the defect can turn negative.", "At a charge of +2, it has 6 O at 1.90 to 1.95 Å, where Zr had 6 O at 2.09 Å. At a charge of +1 the defect has the localised electron. 52% of its orbital is on one W, with 10% on another W nearby. The first W's 6 bonds to O, of 1.80 to 2.11 Å, change by between −0.05 and +0.10 Å.", "The following capture's numbers are only for information, and aren't settled, since the energy of one of its two charges isn't. At a charge of +1 the defect can capture a hole from the valence-band top, which frees 3.82 eV. The atoms then move, by 2.3 amu^½ Å in mass-weighted distance, and give 0.84 eV to phonons, so the emission peaks at 2.98 eV. Of that relaxation, 0.36 eV is the correction for the cell's size, mostly for the ions' polarisation beyond it. The motion and its forces are only those within the cell. By the forces that set off that motion, the phonons' mean energy is 81 meV, and so the Huang–Rhys factor is 10. That makes the band 0.61 eV wide at half its height in the cold, and 0.64 eV at 300 K. The two states' parabolas cross 2.6 eV up, which is the classical barrier to capture without light. Any error in HSE06's gap passes into these energies.", "An electron traps itself beside it by 0.59 eV, and in the perfect crystal by 0.53 eV, both by VASP, so the defect hardly binds it, and the energy and levels at a charge of +1 aren't counted.", "These numbers aren't settled, and are only for information. With the Fermi level at the valence-band top, the formation energy came out at −3.74 eV at a charge of +1 and 0.55 eV or less at 0. A bound isn't a run's energy, but that of the next charge with a weakly bound carrier added. A localised carrier's energy is from an orbital of the distorted cell without it, and moves with its band edge from r²SCAN to HSE06. Counted from the valence-band top, the runs put the level (+2/+1) at 3.82 eV.", "O₂ is taken as no richer than at 1000 K and 1 bar, and all else is at 0 K. With the Fermi level less than 3.78 eV above the valence-band top its energy is below zero, so it would form until it had pushed the Fermi level back."]}, "run_times": {"this_property": ["Our DFT code, r²SCAN single point, 4 runs: from 34 s (18 atoms, 3×3×3 k-mesh) to 3.4 min (72 atoms, 1 k-point, charged cell) on 4 vCPUs (Intel Xeon), summing to 9.1 min.", "Our DFT code, HSE06 single point with band energies (18 atoms, 16 k-points, bands at 2 k-points): 1.7 min on 16 vCPUs (Intel Xeon).", "Our DFT code, r²SCAN single point with band energies, 2 runs (18 atoms, 4×4×4 k-mesh): 93 s (bands at 4 k-points) and 1.9 min (bands at 14 k-points) on 4 vCPUs (Intel Xeon).", "Our DFT code, r²SCAN DFPT Γ-point phonons, permittivity and Born charges with their ground state (18 atoms, 3×3×3 k-mesh, 4×4×4 k-mesh for the field's response in a reduced basis): 8.2 min on 16 vCPUs (AMD EPYC).", "pydefect, finite-size charge corrections, 15 runs: 2 to 5 s each on 4 vCPUs (AMD EPYC), summing to 43 s.", "Its runs, timed or not, include those on the perfect crystal, and any on an element, but not those behind its hull of competing phases."]}}